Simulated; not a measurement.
{"formula": "La2AsBr2", "space_group": "P-3m1", "property": "electric field gradients and quadrupole couplings", "method": {"name": "r²SCAN+rVV10", "program": "dft", "known_error": "In our tests on 74 crystals, 83 quadrupole couplings of various elements lay typically 10% from the measured ones, and within 25% four times in five, though small ones can be far off."}, "notes": ["The gradients are for atoms at rest. Vzz is the tensor's principal value of largest size. A coupling is the size of eQVzz/h, for the isotope's tabulated quadrupole moment Q (Stone, IAEA, INDC(NDS)-0833, 2021)."], "caution": "Some of these results are doubtful; see the notes after them.", "structure": {"cell": {"a": 4.317, "c": 10.024}, "sites": [["La", "2d", "1/3", "2/3", 0.1683], ["As", "1a", 0, 0, 0], ["Br", "2d", "1/3", "2/3", 0.6496]], "relaxed_in": "r²SCAN+rVV10", "starting_structure": "a calculated one, made by putting other elements into a structure from the Materials Project or the Crystallography Open Database and relaxing it with the learned potential PET-OMat"}, "values": {"sites": {"La": {"Vzz_1e21_V_per_m2": 0.65, "asymmetry": 0.0, "isotope": "139La", "quadrupole_coupling_size_MHz": 3.23, "highest_NQR_line_MHz": 0.693}, "As": {"Vzz_1e21_V_per_m2": 0.9, "asymmetry": 0.0, "isotope": "75As", "quadrupole_coupling_size_MHz": 6.78, "highest_NQR_line_MHz": 3.39}, "Br": {"Vzz_1e21_V_per_m2": -1.17, "asymmetry": 0.0, "Vzz_axis": "along c", "isotope": "79Br", "quadrupole_coupling_size_MHz": 8.73, "highest_NQR_line_MHz": 4.37}}}, "ground_state": {"method": "r²SCAN+rVV10", "program": "dft", "energy_above_hull_meV_per_atom": 0, "magnetic_order": "none"}, "notes_on_the_results": {"notes": ["By Löwdin's projections, Br's p orbital along the axis of Vzz holds 1.80 electrons, and the two across it 1.79 each on average. These counts move charge from anions to cations, so they compare only between sites with like neighbours, and to about 0.03 electron. In our tests an imbalance of under 0.2 electron followed the gradient poorly.", "At La and As, a coarser mesh of k-points may change the gradient by up to a quarter, or by 0.04 × 10²¹ V/m² where it is small."]}, "run_times": {"this_property": ["r²SCAN+rVV10 single point with electric field gradients (5 atoms, 2,888 k-points): 14 s on 16 vCPUs (Intel Xeon).", "r²SCAN+rVV10 single point with electric field gradients (5 atoms, 1,125 k-points): 25 s on 4 vCPUs (Intel Xeon).", "r²SCAN+rVV10 single point (5 atoms, 576 k-points): 20 s on 4 vCPUs (Intel Xeon).", "Together these used 6.7 vCPU-minutes."]}}